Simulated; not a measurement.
{"formula": "MgFeNpO6", "space_group": "P-31c", "property": "Bader charges", "method": {"name": "r²SCAN+U (U = 2.5 eV on Fe and 1 eV on Np), with Bader's analysis of the density", "program": "our DFT code", "known_error": "In our tests on over 100 crystals, our DFT code's and VASP's mean charges of an element differed by 0.01 e in the median, and by about 0.3 e at most, in perchlorates, where our DFT code's match a calculation with all the electrons."}, "notes": ["A Bader charge is not an oxidation state: in a salt it's usually smaller, and in an alloy it also counts how the atoms share the space.", "Our own script averages the atoms' charges, and gives any maximum of the density on a bond between two like atoms of a non-metal or metalloid to those atoms.", "The values leave out spin–orbit coupling.", "The remaining notes are on the crystal's structure and ground state.", "In our tests on oxides, the gap in r²SCAN with a U missed measured ones by 0.5 eV on average, and was about as often too wide as too narrow.", "With spin–orbit coupling a gap in r²SCAN+U is usually too narrow, so it needn't be nearer the real one than the gap without.", "r²SCAN+U can choose the wrong magnetic order, or give one to a crystal that really has none."], "caution": "The crystal's structure or ground state is in some doubt; see the notes after the results.", "values": {"mean_charges_e": {"Mg": 1.76, "Fe": 2.0, "Np": 2.92, "O": -1.11}, "mean_basin_volumes_Å3": {"Mg": 4.5, "Fe": 8.0, "Np": 13.1, "O": 12.9}}, "structure": {"cell": {"a": 5.204, "c": 8.788}, "sites": [["Mg", "2c", "1/3", "2/3", 0.25], ["Fe", "2b", 0, 0, 0], ["Np", "2d", "2/3", "1/3", 0.25], ["O", "12i", 0.0092, 0.3352, 0.6283]], "relaxed_in": "r²SCAN+U (U = 2.5 eV on Fe and 1 eV on Np)", "starting_structure": "a calculated one from the Alexandria database"}, "ground_state": {"method": "r²SCAN+U", "program": "our DFT code", "energy_above_hull_meV_per_atom": 176, "magnetic_order": "antiferromagnetic"}, "notes_on_the_results": {"notes": ["The remaining notes are on the crystal's structure and ground state.", "A non-collinear magnetic order, of which none was calculated, is likely to be lower.", "The ground state's band edges weren't searched for again with spin–orbit coupling, so its gap with that may be too wide."]}, "run_times": {"this_property": ["Our DFT code, r²SCAN+U single point with Bader charges (36 atoms, 96 k-points, spin-polarised): 60 s on 16 vCPUs (Intel Xeon)."]}}